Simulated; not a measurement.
{"formula": "Rb3InTh2Te6", "space_group": "C2/m", "property": "Bader charges", "method": {"name": "r²SCAN+rVV10, with Bader's analysis of the density", "program": "our DFT code", "known_error": "In our tests on over 100 crystals, our DFT code's and VASP's mean charges of an element differed by 0.01 e in the median, and by about 0.3 e at most, in perchlorates, where our DFT code's match a calculation with all the electrons."}, "notes": ["Sites are numbered by element in the order of the structure's list, and are given only where an element's atoms differ by 0.05 e or more.", "A Bader charge is not an oxidation state: in a salt it's usually smaller, and in an alloy it also counts how the atoms share the space.", "Our own script averages the atoms' charges, and gives any maximum of the density on a bond between two like atoms of a non-metal or metalloid to those atoms.", "The values leave out spin–orbit coupling.", "The remaining notes are on the crystal's structure and ground state.", "Without spin–orbit coupling, a narrow gap in r²SCAN+rVV10 of a compound of Sb, Te, Hg or Tl can be too wide as well as too narrow."], "structure": {"cell": {"a": 21.314, "b": 4.644, "c": 10.073, "beta": 105.44}, "sites": [["Rb", "2a", 0, 0, 0], ["Rb", "4i", 0.3448, 0, 0.6628], ["In", "2c", 0, 0, 0.5], ["Th", "4i", 0.3355, 0, 0.1681], ["Te", "4i", 0.1689, 0, 0.6255], ["Te", "4i", 0.1772, 0, 0.0591], ["Te", "4i", 0.48, 0, 0.2531]], "relaxed_in": "r²SCAN+rVV10", "starting_structure": "a calculated one from the Alexandria database"}, "values": {"mean_charges_e": {"Rb": 0.78, "In": 0.52, "Th": 2.03, "Te": -1.16}, "charges_of_unlike_sites_e": {"Te1": -1.16, "Te2": -1.21, "Te3": -1.09}, "mean_basin_volumes_Å3": {"Rb": 30.3, "In": 31.1, "Th": 24.8, "Te": 51.4}}, "ground_state": {"method": "r²SCAN+rVV10", "program": "our DFT code", "energy_above_hull_meV_per_atom": 37, "magnetic_order": "none"}, "run_times": {"this_property": ["Our DFT code, r²SCAN+rVV10 single point with Bader charges (12 atoms, 96 k-points): 29 s on 16 vCPUs (Intel Xeon)."]}}